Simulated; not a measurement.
{"material": "amorphous SiO₂/largely crystalline HfO₂ with an oxide layer of 75% Tc and 25% Na", "family": "dipole layers between amorphous silica and largely crystalline hafnia", "design": {"dopant": "Na", "codopant": "Tc", "share": 75}, "added_cations_1e14_per_cm2": {"Na": 1.81, "Tc": 5.44}, "method": "Learned potentials made this structure. NEP89 quenched the two films, and PET-MAD relaxed them, and then, with every mass set to 25 u, melted the middle of the stack at 5000 K, held it at 3200 K for 4.5 ps, cooled it to 1400 K in 9 ps and then to 100 K, and relaxed it. r²SCAN at 500 eV (PAW, Γ point, dipole correction) then relaxed it for up to 12 steps, towards 0.12 eV/Å. Atoms tagged 0 stayed where the potentials put them, and those tagged 2 moved as one body. The undoped stacks' and crystalline oxides' values were calculated beforehand in the DFT code, with the same PAW files. A threshold shift is the vacuum step of a blank, which is the same stack with a layer of HfO₂, less this stack's. In trials with Tc alone, no chain of bonds joined the silica to the hafnia in 8 of 11 cells. The shift of such a cell is that of two separate faces with the oxide between them, and not of a bonded gate stack.", "check_against_measurements": "This method missed its check: for six elements, differences between mean shifts were 0.32 V off, where 0.25 was allowed and predicting no change gives 0.44. That supports a large change's direction, and not its size. The other quantities are unchecked. No measured shift was compared for Na. No measured shift was compared for Tc.", "limits": "There is no silicon channel, gate metal or fixed charge, and the layer was put at the interface by hand. The potentials have no explicit long-range electrostatics. PET-MAD's energies favour large dipoles more than r²SCAN's do, so it probably exaggerates differences between layers. The slab's free faces can set its gap. The melt's height is fixed by an assumed volume for each oxide, which the added thickness mostly repeats.", "note": "This is one small glass. Its step scatters from glass to glass by 0.6 to 1.2 V, depending on the layer, so only the mean of many is a prediction. A state's shares are as the DFT code divides it among the atoms, and another division would give other shares.", "zero_of_the_shifts": "The blank only adds HfO₂ to HfO₂, which should shift nothing, yet its vacuum step lies 0.26 ± 0.05 V from that of the stack with no layer, for an unknown cause. So the zero of these shifts is unsure by about that much, and those from the blank were mostly more negative than the measured ones.", "r2SCAN": {"vacuum_step_hafnia_less_silica_eV": -1.212, "slab_gap_eV": 2.794, "highest_filled_state_shares": {"Si": 0.0, "O": 0.95, "Hf": 0.05, "Tc": 0.0, "Na": 0.0}, "lowest_empty_state_shares": {"Si": 0.0, "O": 0.49, "Hf": 0.02, "Tc": 0.49, "Na": 0.01}, "threshold_shift_V": -0.268, "largest_force_left_eV_per_angstrom": 0.795, "dopants": {"Na": {"effective_coordination_number": 5.17, "oxygen_bond_angstrom": 2.423, "share_of_its_oxygens_on_Si": 0.11, "share_of_its_oxygens_on_Hf": 0.33}, "Tc": {"effective_coordination_number": 3.86, "oxygen_bond_angstrom": 1.711, "share_of_its_oxygens_on_Si": 0.0, "share_of_its_oxygens_on_Hf": 0.33}}, "Si_O_Si_bridges": 48, "oxygens_on_one_Si": 0, "O_O_bonds": 0}, "structure_from_the_learned_potentials": {"cell_angstrom": [10.5, 10.5, 31.0], "elements": "Si O Si O O O O O O Si O O Si O O O Si O O O Si O O O Si O O O O O Si O Si Si Si Si Si Si O O O O O Si Si O O O Si O O Si O Si Si O O Si O Si O O O O Si O O O O O Si O O Hf O O O O O O O O Hf Hf O Hf O O Hf O O O O O O O O O Hf Hf Hf Hf Hf Hf Hf O Hf O O O O O Hf Hf Hf Hf O O O Hf O O O Hf O O O Hf O O O O O Hf Hf O O O O Hf O Hf O O O O O Tc Tc Tc Tc Tc O O O O O O O O O O Na O Tc O O O O O O O Na O", "tags": "001010011000010001111111000001010000111000110110110101100110010001101110211221221112112121212112221212111221111211212211222211222212122112121221111111111111111111111111111111", "positions_angstrom": [[4.132, 8.754, 5.734], [2.688, 8.373, 5.032], [9.871, 9.548, 11.426], [7.721, 10.191, 6.095], [8.727, 8.553, 12.091], [3.812, 10.216, 6.342], [1.936, 1.716, 5.852], [3.727, 3.123, 9.879], [4.114, 9.154, 12.106], [5.612, 3.394, 6.446], [0.353, 2.418, 7.942], [10.269, 0.332, 6.448], [8.254, 7.881, 8.269], [9.279, 2.89, 10.128], [8.756, 3.938, 7.704], [3.432, 5.638, 8.152], [9.342, 2.672, 8.535], [1.65, 1.398, 10.428], [2.038, 7.347, 11.942], [6.219, 2.521, 10.404], [3.589, 7.714, 11.484], [5.596, 5.05, 10.133], [7.896, 2.269, 12.354], [1.321, 6.273, 9.663], [0.407, 1.832, 6.404], [3.043, 1.366, 8.121], [9.001, 9.326, 8.252], [4.945, 4.82, 6.022], [0.233, 7.231, 5.353], [0.187, 8.559, 10.413], [9.237, 6.753, 5.792], [3.468, 7.738, 9.831], [8.638, 3.799, 6.077], [2.546, 6.866, 8.777], [3.883, 5.871, 6.597], [1.753, 7.31, 5.879], [0.763, 7.102, 10.929], [6.31, 2.492, 12.025], [4.078, 0.55, 10.381], [9.83, 2.774, 5.576], [2.514, 5.866, 5.702], [5.71, 3.415, 8.05], [0.096, 2.103, 12.328], [1.313, 1.043, 12.005], [7.04, 8.724, 5.876], [5.83, 4.015, 12.506], [0.582, 10.11, 12.37], [8.46, 1.379, 8.057], [5.278, 3.556, 9.579], [9.136, 0.393, 10.904], [4.424, 7.41, 6.622], [8.453, 7.092, 11.331], [5.634, 8.903, 5.072], [5.811, 5.467, 11.694], [9.211, 1.948, 11.452], [9.16, 6.843, 7.415], [8.917, 5.226, 5.364], [3.086, 1.631, 9.687], [8.04, 7.37, 9.779], [3.354, 1.25, 6.553], [6.888, 8.104, 7.397], [9.918, 6.355, 11.493], [7.098, 3.296, 5.78], [4.581, 2.198, 6.042], [8.854, 0.055, 7.208], [2.787, 0.936, 12.687], [5.404, 1.208, 12.54], [1.863, 7.658, 7.499], [7.244, 6.226, 11.96], [4.616, 6.546, 12.015], [4.142, 0.302, 11.983], [8.114, 7.74, 5.129], [9.172, 1.558, 25.914], [6.872, 1.45, 20.484], [8.075, 5.072, 22.299], [6.363, 1.556, 25.964], [9.173, 5.061, 25.911], [8.097, 8.599, 22.3], [1.433, 3.307, 24.152], [3.928, 8.557, 25.915], [5.345, 8.559, 22.179], [0.406, 6.861, 20.4], [1.572, 8.55, 20.668], [10.467, 10.305, 25.541], [5.484, 3.391, 19.823], [4.087, 3.303, 21.82], [3.923, 1.563, 25.91], [5.332, 4.924, 21.953], [7.8, 1.558, 24.441], [5.357, 1.69, 21.855], [3.964, 6.806, 23.955], [2.905, 10.271, 20.361], [9.179, 8.559, 25.914], [1.556, 1.308, 18.326], [2.84, 8.551, 22.299], [3.92, 5.061, 25.915], [6.362, 5.056, 25.965], [3.958, 3.314, 23.955], [6.854, 5.146, 20.597], [5.217, 6.807, 25.541], [6.787, 8.556, 20.708], [2.552, 5.058, 24.439], [9.368, 3.319, 21.832], [9.523, 6.819, 21.871], [4.23, 6.798, 21.845], [6.683, 3.308, 24.151], [10.47, 6.807, 25.536], [0.113, 4.934, 21.925], [8.151, 6.82, 20.42], [8.088, 1.519, 22.268], [0.116, 1.716, 21.73], [9.209, 3.306, 23.957], [1.598, 5.172, 20.507], [1.685, 1.398, 20.424], [7.8, 5.058, 24.44], [4.262, 10.311, 21.848], [9.212, 10.306, 23.957], [1.114, 5.058, 25.962], [2.275, 1.721, 15.449], [9.504, 10.328, 21.826], [1.113, 1.556, 25.968], [6.369, 8.559, 25.966], [6.686, 10.306, 24.149], [5.213, 3.308, 25.538], [4.107, 1.942, 17.634], [5.67, 10.242, 20.35], [6.688, 6.809, 24.154], [5.22, 10.306, 25.539], [1.436, 10.308, 24.152], [3.963, 10.304, 23.958], [0.116, 8.594, 22.151], [9.213, 6.809, 23.954], [6.339, 1.304, 15.512], [2.556, 8.559, 24.441], [2.549, 1.558, 24.441], [2.829, 1.528, 22.265], [2.803, 5.07, 22.261], [1.439, 6.809, 24.147], [6.105, 3.64, 16.884], [10.463, 3.306, 25.541], [9.144, 4.773, 17.417], [7.805, 8.558, 24.442], [1.12, 8.556, 25.964], [0.382, 10.23, 20.271], [2.891, 6.816, 20.343], [6.922, 8.33, 18.533], [0.325, 10.438, 16.19], [1.74, 7.111, 17.414], [4.921, 3.376, 18.034], [7.788, 6.993, 17.836], [6.639, 0.34, 16.854], [1.829, 0.642, 16.651], [3.34, 7.066, 16.949], [6.711, 1.325, 18.361], [5.412, 9.708, 16.918], [0.174, 3.624, 19.668], [8.181, 10.309, 20.298], [9.278, 2.044, 17.773], [7.538, 7.06, 16.168], [8.118, 9.991, 16.572], [1.394, 5.636, 18.297], [0.87, 3.459, 16.773], [9.654, 10.173, 18.327], [2.674, 3.29, 20.343], [10.142, 3.501, 17.908], [9.431, 7.402, 18.049], [2.931, 9.882, 16.594], [5.656, 6.843, 20.402], [7.965, 3.307, 20.374], [0.8, 7.254, 16.001], [6.997, 5.549, 18.492], [3.841, 4.65, 17.908], [9.514, 8.65, 15.278], [1.492, 8.488, 18.469]]}, "structure_after_r2SCAN": {"cell_angstrom": [10.5, 10.5, 31.0], "elements": "Si O Si O O O O O O Si O O Si O O O Si O O O Si O O O Si O O O O O Si O Si Si Si Si Si Si O O O O O Si Si O O O Si O O Si O Si Si O O Si O Si O O O O Si O O O O O Si O O Hf O O O O O O O O Hf Hf O Hf O O Hf O O O O O O O O O Hf Hf Hf Hf Hf Hf Hf O Hf O O O O O Hf Hf Hf Hf O O O Hf O O O Hf O O O Hf O O O O O Hf Hf O O O O Hf O Hf O O O O O Tc Tc Tc Tc Tc O O O O O O O O O O Na O Tc O O O O O O O Na O", "tags": "001010011000010001111111000001010000111000110110110101100110010001101110211221221112112121212112221212111221111211212211222211222212122112121221111111111111111111111111111111", "positions_angstrom": [[4.132, 8.754, 5.734], [2.688, 8.373, 5.032], [9.872, 9.557, 11.367], [7.721, 10.191, 6.095], [8.724, 8.584, 12.054], [3.812, 10.216, 6.342], [1.936, 1.716, 5.852], [3.719, 3.138, 9.872], [4.101, 9.159, 12.09], [5.612, 3.394, 6.446], [0.353, 2.418, 7.942], [10.269, 0.332, 6.448], [8.254, 7.881, 8.269], [9.277, 2.909, 10.121], [8.756, 3.938, 7.704], [3.432, 5.638, 8.152], [9.342, 2.672, 8.535], [1.643, 1.406, 10.417], [2.026, 7.361, 11.931], [6.198, 2.529, 10.422], [3.576, 7.72, 11.48], [5.604, 5.059, 10.125], [7.888, 2.247, 12.328], [1.318, 6.27, 9.658], [0.407, 1.832, 6.404], [3.043, 1.366, 8.121], [9.001, 9.326, 8.252], [4.945, 4.82, 6.022], [0.233, 7.231, 5.353], [0.195, 8.561, 10.378], [9.237, 6.753, 5.792], [3.462, 7.742, 9.826], [8.638, 3.799, 6.077], [2.546, 6.866, 8.777], [3.883, 5.871, 6.597], [1.753, 7.31, 5.879], [0.758, 7.104, 10.92], [6.294, 2.502, 12.047], [4.066, 0.568, 10.387], [9.83, 2.774, 5.576], [2.514, 5.866, 5.702], [5.71, 3.415, 8.05], [0.078, 2.102, 12.311], [1.296, 1.052, 11.988], [7.04, 8.724, 5.876], [5.819, 4.033, 12.494], [0.55, 10.12, 12.346], [8.46, 1.379, 8.057], [5.276, 3.564, 9.581], [9.142, 0.404, 10.852], [4.424, 7.41, 6.622], [8.441, 7.106, 11.329], [5.634, 8.903, 5.072], [5.799, 5.479, 11.687], [9.201, 1.952, 11.43], [9.16, 6.843, 7.415], [8.917, 5.226, 5.364], [3.083, 1.645, 9.684], [8.039, 7.376, 9.776], [3.354, 1.25, 6.553], [6.888, 8.104, 7.397], [9.906, 6.375, 11.486], [7.098, 3.296, 5.78], [4.581, 2.198, 6.042], [8.854, 0.055, 7.208], [2.761, 0.923, 12.68], [5.386, 1.209, 12.546], [1.863, 7.658, 7.499], [7.228, 6.251, 11.956], [4.598, 6.546, 11.996], [4.126, 0.305, 11.985], [8.114, 7.74, 5.129], [8.401, 2.512, 25.205], [6.145, 2.351, 19.725], [7.278, 6.03, 21.569], [5.592, 2.509, 25.255], [8.402, 6.014, 25.203], [7.312, 9.534, 21.585], [0.662, 4.26, 23.444], [3.157, 9.51, 25.206], [4.571, 9.516, 21.446], [-0.389, 7.807, 19.707], [0.785, 9.499, 20.0], [9.696, 11.258, 24.832], [4.658, 4.503, 19.016], [3.328, 4.28, 21.122], [3.152, 2.516, 25.201], [4.571, 5.889, 21.238], [7.029, 2.511, 23.732], [4.586, 2.685, 21.051], [3.193, 7.759, 23.246], [2.122, 11.234, 19.68], [8.408, 9.512, 25.206], [0.833, 2.281, 17.675], [2.072, 9.499, 21.6], [3.149, 6.014, 25.207], [5.591, 6.01, 25.257], [3.187, 4.267, 23.246], [6.064, 6.114, 19.835], [4.446, 7.76, 24.832], [6.005, 9.498, 19.969], [1.781, 6.012, 23.73], [8.556, 4.26, 21.124], [8.705, 7.764, 21.145], [3.45, 7.757, 21.133], [5.912, 4.261, 23.443], [9.699, 7.761, 24.828], [-0.691, 5.859, 21.198], [7.363, 7.779, 19.664], [7.296, 2.456, 21.546], [-0.674, 2.67, 21.073], [8.438, 4.259, 23.249], [0.8, 6.105, 19.818], [0.903, 2.382, 19.776], [7.029, 6.011, 23.732], [3.499, 11.282, 21.124], [8.441, 11.259, 23.248], [0.342, 6.011, 25.254], [1.95, 2.546, 14.94], [8.729, 11.27, 21.128], [0.342, 2.51, 25.259], [5.598, 9.512, 25.258], [5.915, 11.26, 23.44], [4.441, 4.261, 24.83], [3.446, 2.671, 17.225], [4.902, 11.198, 19.631], [5.917, 7.762, 23.446], [4.449, 11.259, 24.83], [0.665, 11.261, 23.444], [3.192, 11.257, 23.249], [-0.671, 9.535, 21.459], [8.442, 7.762, 23.246], [6.635, 2.621, 14.812], [1.784, 9.512, 23.732], [1.778, 2.511, 23.733], [2.066, 2.494, 21.57], [2.02, 6.032, 21.561], [0.668, 7.762, 23.438], [5.207, 4.49, 16.096], [9.692, 4.259, 24.832], [8.295, 5.39, 16.799], [7.034, 9.511, 23.733], [0.349, 9.509, 25.255], [-0.377, 11.193, 19.605], [2.094, 7.76, 19.647], [6.041, 9.364, 17.766], [-0.022, 11.23, 15.52], [1.248, 8.006, 16.863], [4.055, 4.259, 17.288], [6.717, 8.006, 16.898], [6.356, 1.452, 15.989], [1.39, 1.503, 16.132], [2.898, 8.018, 16.738], [6.113, 2.226, 17.61], [4.956, 11.156, 15.547], [-0.55, 4.442, 18.961], [7.426, 11.222, 19.589], [8.67, 2.7, 17.053], [6.151, 8.022, 15.322], [7.626, 10.775, 15.909], [0.66, 6.55, 17.646], [0.13, 4.341, 16.039], [9.125, 10.915, 17.608], [1.924, 4.257, 19.655], [9.423, 4.219, 17.197], [8.41, 8.198, 16.836], [2.505, 10.774, 16.391], [4.858, 7.796, 19.672], [7.163, 4.253, 19.647], [0.582, 8.107, 15.317], [6.141, 6.546, 17.678], [2.798, 5.316, 16.945], [9.219, 9.418, 14.7], [0.655, 9.372, 17.8]]}, "run_times": ["melt and quench of 2 cells with the learned potential PET-MAD, 64 runs (174 atoms): 2,402 to 5,936 s each on 4 vCPUs (AMD EPYC, Intel Xeon).", "r²SCAN relaxation, 128 runs (174 atoms): 200 to 1,229 s each on 16 vCPUs (AMD EPYC, Intel Xeon).", "HSE06 single point, 3 runs (174 atoms): 1,116 to 1,695 s each on 16 vCPUs (Intel Xeon)."]}